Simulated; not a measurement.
{"formula": "CaAg2Au4", "space_group": "I4/mmm", "property": "relaxed structure and formation energy", "method": {"name": "r²SCAN", "program": "dft", "known_error": "On alloys and other crystals with few anions or none in our tests, it missed measured formation enthalpies by 0.05 eV per atom and volumes by 1.5% on average. Its competing phases and elements may have used any of our builds. Put on one zero, their energies agreed within 0.13 meV per atom in nine of ten, but about one magnetic run in fifty ended in another state."}, "notes": ["A learned potential took the relaxation's first steps, and DFT finished it. No distortion of lower symmetry was looked for, except any that an order of spins or orbitals brings, so the crystal may be unstable against one.", "The values with spin–orbit coupling rest on a further run, with no atom moved. All the others leave it out.", "The hull is built from a list of measured and predicted phases of these elements, in the same method. Most of those were relaxed by a learned potential and then loosely by DFT, which in a few left the potential's cell as it was.", "In our tests the cohesive energies of 22 transition metals missed by 0.4 eV per atom on average, and a compound carries its elements' errors in proportion.", "The states at the Fermi level are averaged over about 0.1 eV.", "The formation energy is relative to fcc Ca, fcc Ag and fcc Au.", "Our list of phases has no other structure of this formula, so none was compared."], "values": {"formation_energy_eV_per_atom": -0.38, "energy_above_hull_meV_per_atom": 6, "cohesive_energy_eV_per_atom": 3.45, "band_gap_eV": 0.0, "states_at_fermi_level_per_eV_per_atom": 0.33, "unenhanced_sommerfeld_coefficient_mJ_per_K2_per_mol_of_atoms": 0.78, "density_g_per_cm3": 12.65, "volume_Å3_per_atom": 19.57, "magnetic_order": "none", "formation_energy_with_spin_orbit_eV_per_atom": -0.374, "band_gap_with_spin_orbit_eV": 0.0, "states_at_fermi_level_with_spin_orbit_per_eV_per_atom": 0.35, "dimensions_of_bonding": 3, "is_polar": false, "nearest_neighbours_Å": {"Ag–Ag": 2.69, "Au–Au": 2.82, "Ca–Au": 3.06}, "neighbours": {"Ca": "12 Au (4 at 3.06 and 8 at 3.34 Å)", "Ag": "2 Ag at 2.69 Å and 8 Au at 2.91 Å", "Au": "4 Au (2 at 2.82 and 2 at 2.89 Å), 4 Ag at 2.91 Å and 3 Ca (1 at 3.06 and 2 at 3.34 Å)"}, "shortest_distances_of_other_pairs_Å": {"Ca–Ag": 3.81}, "lowest_mixture_of_other_formulas": [{"formula": "Ca2Au7", "space_group": "Cmcm", "share_of_atoms": 0.571, "formation_energy_eV_per_atom": -0.571, "structure_is_by_analogy": true}, {"formula": "Ag3Au", "space_group": "Pm-3m", "share_of_atoms": 0.381, "formation_energy_eV_per_atom": -0.059, "structure_is_from": "the Materials Project"}, {"formula": "CaAu2", "space_group": "Imma", "share_of_atoms": 0.048, "formation_energy_eV_per_atom": -0.763, "structure_is_from": "the Materials Project"}], "energy_above_that_mixture_meV_per_atom": 6}, "structure": {"cell": {"a": 7.14, "c": 5.374}, "sites": [["Ca", "2a", 0, 0, 0], ["Ag", "4d", 0, 0.5, 0.25], ["Au", "8h", 0.3028, 0.3028, 0]], "relaxed_in": "r²SCAN", "before_relaxation": {"source": "a calculated one from the Alexandria database", "space_group": "I4/mmm", "cell": {"a": 7.223, "c": 5.414}, "sites": [["Ca", "2a", 0, 0, 0], ["Ag", "4d", 0, 0.5, 0.25], ["Au", "8h", 0.303, 0.303, 0]]}}, "notes_on_the_results": {"notes": ["The relaxed crystal is itself among the listed phases, one from Alexandria.", "No lower state came from starting with parallel spins."]}, "run_times": {"relaxation_and_ground_state": ["The learned potential PET-MAD, first guess at the structure, which DFT may not use (7 atoms): 11 s on 4 vCPUs (AMD EPYC).", "r²SCAN single point, 5 runs (7 atoms): from 7 s (256 k-points, light settings) to 16 s (9×9×9 k-mesh) on 4 vCPUs (AMD EPYC), summing to 58 s.", "r²SCAN relaxation (7 atoms, 7×7×7 k-mesh, 5 steps): 16 s on 4 vCPUs (AMD EPYC).", "r²SCAN relaxation (7 atoms, 9×9×9 k-mesh, 4 steps): 9 s on 16 vCPUs (AMD EPYC).", "r²SCAN single point with band energies (7 atoms, 320 k-points, bands at 150 k-points): 22 s on 4 vCPUs (AMD EPYC).", "r²SCAN single point with density of states (7 atoms, 6×6×6 k-mesh, 12×12×12 k-mesh for the density of states): 24 s on 4 vCPUs (AMD EPYC).", "r²SCAN+SOC single point with density of states (7 atoms, 6×6×6 k-mesh, 12×12×12 k-mesh for the density of states): 23 s on 16 vCPUs (AMD EPYC).", "Together these used 17 vCPU-minutes."]}}